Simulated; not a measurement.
{"formula": "Y2MoO6", "space_group": "C2/c", "property": "surface energy and band edges", "of": {"face": "(1 0 0)", "termination": "O, with O at 0.12 Å and Y at 1.05 Å beneath it as cut"}, "method": {"name": "r²SCAN on a slab, with HSE06 for the band edges that are marked so", "program": "dft", "known_error": "In our tests on ten faces, ionisation energies were on average 0.4 eV off in HSE06 and 0.8 in r²SCAN, and up to 1.1 and 1.7 too low (MgO), and seven faces' affinities 0.3 and 0.4 eV off on average, and up to 0.9 and 1.2; the surface energy is untested."}, "notes": ["The cut breaks 20.3 Y–O (2.41 to 2.54 Å) bonds per nm², for the two new faces together.", "The slab is bare and stoichiometric. A learned potential (PET-OMat) chose its cut and starting positions, from which r²SCAN relaxed it, with its middle held. A reconstruction may have been missed.", "The remaining notes are on the crystal's structure and ground state.", "The gap in r²SCAN is typically 20 to 30% too narrow, by our tests."], "structure": {"cell": {"a": 16.382, "b": 11.033, "c": 5.353, "beta": 108.42}, "sites": [["Y", "4e", 0, 0.1076, 0.25], ["Y", "4e", 0, 0.6359, 0.25], ["Y", "8f", 0.1679, 0.1162, 0.8788], ["Mo", "8f", 0.1544, 0.3594, 0.4398], ["O", "8f", 0.0722, 0.2356, 0.5835], ["O", "8f", 0.08, 0.4683, 0.4872], ["O", "8f", 0.0917, 0.0187, 0.0784], ["O", "8f", 0.1061, 0.2799, 0.1339], ["O", "8f", 0.2279, 0.2963, 0.7411], ["O", "8f", 0.2354, 0.448, 0.3642]], "relaxed_in": "r²SCAN", "starting_structure": "a measured one from the Crystallography Open Database", "slab": {"atoms": 108, "thickness_A": 23.3, "surface_cell": {"a": 5.35, "b": 11.03, "gamma": 90.0}}}, "values": {"surface_energy_J_per_m2": 1.06, "ionisation_energy_eV": 6.22, "electron_affinity_eV": 3.83, "ionisation_energy_hse06_eV": 6.91, "electron_affinity_hse06_eV": 3.48, "gap_at_face_eV": 2.39, "tensile_surface_stress_averaged_over_directions_N_per_m": -0.7, "outer_atoms_move_out_from_slab_middle_A": {"O": 0.03}}, "ground_state": {"method": "r²SCAN", "program": "dft", "energy_above_hull_meV_per_atom": 0, "magnetic_order": "none"}, "run_times": {"this_property": ["The learned potential PET-OMat, first guess at the structure, which DFT may not use (36 atoms): 14 s on 4 vCPUs (AMD EPYC).", "The learned potential PET-OMat, screening and relaxations of candidate slabs, 4 runs: from 2.5 min (at most 128 atoms, 1 face) to 11 min (at most 128 atoms, 12 faces) on 16 vCPUs (AMD EPYC), summing to 29 min.", "r²SCAN relaxation in a fixed cell, 6 runs (6 k-points, cell with vacuum): from 30 s (72 atoms, 6 steps) to 59 s (108 atoms, 7 steps) on 16 vCPUs, summing to 4.4 min.", "r²SCAN single point, 12 runs: from 9 s (36 atoms, 36 k-points) to 57 s (108 atoms, 8 k-points, cell with vacuum) on 16 vCPUs, summing to 5.0 min.", "r²SCAN single point with band energies, 3 runs (108 atoms, cell with vacuum): from 79 s (8 k-points, bands at 18 k-points) to 89 s (8 k-points, bands at 22 k-points) on 16 vCPUs (AMD EPYC), summing to 4.3 min.", "r²SCAN single point with band energies, 2 runs (36 atoms, bands at 1 k-point): 11 s (18 k-points) and 13 s (24 k-points) on 4 vCPUs (AMD EPYC).", "HSE06 single point with band energies (36 atoms, 24 k-points, bands at 1 k-point): 50 s on 16 vCPUs (AMD EPYC).", "HSE06 single point, 3 runs (72 atoms, cell with vacuum): from 38 min (3 k-points) to 3.6 h (6 k-points) on 16 vCPUs, summing to 5.7 h.", "Together these used 103 vCPU-hours.", "These runs were for 3 cuts of its faces together."]}}